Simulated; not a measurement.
{"formula": "CsAg2MoCl8", "space_group": "P-1", "property": "band gap", "method": {"name": "HSE06, without phonons or spin–orbit coupling", "program": "dft", "known_error": "In our tests HSE06 and r²SCAN disagreed on which magnets are half-metals, as on Co₂MnSi and Co₂FeSi, and we have no test of one spin's gap against measurement."}, "notes": ["HSE06 exaggerates a metal's splitting of the spins, and can make a half-metal of one that really has no such gap, or no moments.", "The calculation keeps the crystal's symmetry, so it could miss a gap that needs orbitals or charges to order, or atoms to pair.", "Spin–orbit coupling, which is left out, can open a gap in a partly filled 4d or 5d shell.", "An atomic sphere holds only a third to three quarters of a 4d or 5d ion's spin.", "The remaining notes are on the crystal's structure and ground state.", "r²SCAN+U+rVV10 can choose the wrong magnetic order, or give one to a crystal that really has none."], "caution": "Some of these results are doubtful; see the notes after them.", "values": {"band_gap_eV": 0.0, "gap_of_one_spin_eV": 2.64, "sizes_of_the_largest_moments_within_atomic_spheres_μB": {"Mo": 1.32, "Cl": 0.21, "Ag": 0.16}}, "structure": {"cell": {"a": 6.508, "b": 6.391, "c": 7.796, "alpha": 79.31, "beta": 85.18, "gamma": 88.53}, "sites": [["Cs", "1a", 0, 0, 0], ["Ag", "2i", 0.5033, 0.4841, 0.7664], ["Mo", "1g", 0, 0.5, 0.5], ["Cl", "2i", 0.0324, 0.5548, 0.789], ["Cl", "2i", 0.1874, 0.8144, 0.3899], ["Cl", "2i", 0.3239, 0.2951, 0.5212], ["Cl", "2i", 0.4816, 0.2272, 0.0521]], "relaxed_in": "r²SCAN+U+rVV10 (U = 2.7 eV on Mo)", "starting_structure": "a calculated one from the Alexandria database"}, "ground_state": {"method": "r²SCAN+U+rVV10", "program": "dft", "energy_above_hull_meV_per_atom": 56, "band_gap_eV": 0.0, "magnetic_order": "ferromagnetic", "kind_of_order_is_decided_in_this_method": false}, "notes_on_the_results": {"notes": ["Those differ slightly, which adds to the error of any difference between the runs, and can by itself fail a check.", "The valence and conduction bands overlap, by at least 0.20 eV.", "It is a half-metal in HSE06: the minority spin has a gap of 2.64 eV, with the Fermi level about 0.6 eV above the gap's lower edge.", "In r²SCAN+U+rVV10 it is a half-metal too.", "The remaining notes are on the crystal's structure and ground state.", "The crystal's relaxation moved far from the starting structure.", "The magnetic order is undecided, since the lowest states are too close to rank with confidence.", "The crystal comes out as a metal with its U, which suits insulators: a U favours moments, and an order of charges or orbitals that would open a gap can be missed."]}, "run_times": {"this_property": ["HSE06 single point with band energies, 2 runs (12 atoms, 48 k-points, bands at 7 k-points, spin-polarised): 81 s to 1.8 min each on 32 vCPUs (Intel Xeon).", "PBEsol+U single point, 4 runs (12 atoms, 12 k-points, spin-polarised): 10 to 20 s each on 4 vCPUs (Intel Xeon), summing to 65 s.", "PBEsol+U search for the lowest filling of the orbitals (12 atoms, 12 k-points, spin-polarised, light settings): 99 s on 4 vCPUs (Intel Xeon).", "PBEsol+U single point (12 atoms, 12 k-points, spin-polarised): 30 s on 4 vCPUs (Intel Xeon).", "Together these used 1.9 vCPU-hours."]}}